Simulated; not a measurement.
{"formula": "Sr3TaAs3O", "space_group": "Pnma", "property": "orbital make-up of the electronic states", "method": {"name": "r²SCAN+rVV10, with Löwdin's projections of the states", "program": "our DFT code", "known_error": "In our tests on 61 crystals, our DFT code and VASP agreed within 0.05 eV on a centre and 1 point on a share nine times in ten, but another choice of orbitals often changes a share by 10 to 60% of itself, and typically moves a centre by 0.1 eV, or by 0.3 for an early metal's d and 0.7 for a metal's p."}, "notes": ["Our DFT code projects the states on free atoms' orbitals, made orthogonal by Löwdin's method, and our own script averages over energy, so counts and shares are approximate.", "A shell's centre is the mean energy of the middle 80% of its filled states, over all its element's atoms, and its marks are the means around their 10% and 90% points. Its count includes its share of the bonds, so a formally empty shell has one too.", "What a shell has below the lowest energy that is counted, as in the 2s bands of N, O and F, is left out, so its count can be short.", "Energies are from the valence-band top, and states are counted down to −12 eV, or −17 for As 4s. A shell may have gaps between its marks, so its centre is a mean and needn't be a level. Weight in a distant band can pull a mark far out, and the centre too.", "The shares of the highest filled and the lowest empty state are means over any states that are degenerate with them. Those within 0.3 eV can differ, since a flatter band nearby can outweigh that state.", "The rest of the states lies in shells that aren't named, such as most elements' outer s, or in no orbital, as between the atoms. Most metals' empty p shells aren't projected on, so their neighbours' counts and shares take in part of that weight.", "The empty d shell of Sr is projected on for the shares, and not for the counts.", "The d shell of Sr is wide enough to take in part of the neighbours' states, so its weight in the filled states can be too high.", "These states are calculated without spin–orbit coupling, which would split Ta 5d.", "The remaining notes are on the crystal's structure and ground state.", "The gap in r²SCAN+rVV10 is typically 20 to 30% too narrow, by our tests."], "structure": {"cell": {"a": 6.392, "b": 10.68, "c": 12.94}, "sites": [["Sr", "4c", 0.2321, 0.25, 0.1287], ["Sr", "8d", 0.2471, 0.5436, 0.3717], ["Ta", "4c", 0.1584, 0.25, 0.5488], ["As", "4c", 0.2366, 0.25, 0.3642], ["As", "8d", 0.2378, 0.5481, 0.1238], ["O", "4c", 0.3657, 0.25, 0.9456]], "relaxed_in": "r²SCAN+rVV10", "starting_structure": "a measured one from the Crystallography Open Database"}, "values": {"filled_shells": {"Ta 5d": {"electrons_per_atom": 3.5, "centre_eV": -2.72, "lower_mark_eV": -6.7, "upper_mark_eV": -1.1}, "As 4s": {"electrons_per_atom": 1.7, "centre_eV": -9.56, "lower_mark_eV": -10.0, "upper_mark_eV": -8.5}, "As 4p": {"electrons_per_atom": 4.5, "centre_eV": -1.39, "lower_mark_eV": -2.6, "upper_mark_eV": -0.5}, "O 2p": {"electrons_per_atom": 5.0, "centre_eV": -4.8, "lower_mark_eV": -5.1, "upper_mark_eV": -3.7}}, "shares_within_0.3_eV_of_the_valence_band_top_percent": {"As 4p": 79, "Sr 4d": 14, "Ta 5d": 3, "O 2p": 1, "the rest": 2}, "shares_within_0.3_eV_of_the_conduction_band_bottom_percent": {"Sr 4d": 49, "Ta 5d": 31, "As 4p": 12, "O 2p": 1, "As 4s": 1, "the rest": 5}, "shares_of_the_highest_filled_state_percent": {"As 4p": 86, "Sr 4d": 8, "Ta 5d": 3, "the rest": 3}, "shares_of_the_lowest_empty_state_percent": {"Sr 4d": 61, "Ta 5d": 25, "As 4p": 8, "O 2p": 1, "the rest": 5}}, "ground_state": {"method": "r²SCAN+rVV10", "program": "our DFT code", "energy_above_hull_meV_per_atom": 0, "magnetic_order": "none"}, "run_times": {"this_property": ["Our DFT code, r²SCAN+rVV10 single point with density of states, 2 runs (32 atoms, 36 k-points, 270-point k-mesh for the density of states): 4.4 to 4.5 min each on 16 vCPUs (AMD EPYC).", "Of these, the runs added for the analysis of the shells (methods run: r²SCAN+rVV10) used 72 vCPU-minutes.", "Of these, the runs added for the analysis of the band edges (methods run: r²SCAN+rVV10) used 70 vCPU-minutes.", "A calculation may also rest on runs that weren't added for it."]}}